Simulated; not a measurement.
{"formula": "Si2Te", "space_group": "Cmcm", "property": "relaxed structure and formation energy", "method": {"name": "r²SCAN+rVV10", "program": "dft", "known_error": "On layered crystals in our tests, it missed measured formation enthalpies by 0.08 eV per atom and volumes by 1.9% on average."}, "notes": ["A learned potential took the relaxation's first steps, and DFT finished it. No distortion of lower symmetry was looked for, except any that an order of spins or orbitals brings, so the crystal may be unstable against one.", "The values with spin–orbit coupling rest on a further run, with no atom moved. All the others leave it out.", "The hull is built from a list of measured and predicted phases of these elements, in the same method. Most of those were relaxed by a learned potential and then loosely by DFT, which in a few left the potential's cell as it was.", "The states at the Fermi level are averaged over about 0.1 eV.", "A label such as Si1 counts that element's sites, in the structure's order.", "The formation energy is relative to diamond Si and trigonal Te.", "Our list of phases has no other structure of this formula, so none was compared."], "values": {"formation_energy_eV_per_atom": 0.0, "energy_above_hull_meV_per_atom": 41, "cohesive_energy_eV_per_atom": 4.05, "band_gap_eV": 0.0, "states_at_fermi_level_per_eV_per_atom": 0.08, "unenhanced_sommerfeld_coefficient_mJ_per_K2_per_mol_of_atoms": 0.18, "density_g_per_cm3": 3.93, "volume_Å3_per_atom": 25.9, "magnetic_order": "none", "formation_energy_with_spin_orbit_eV_per_atom": 0.003, "band_gap_with_spin_orbit_eV": 0.0, "states_at_fermi_level_with_spin_orbit_per_eV_per_atom": 0.07, "dimensions_of_bonding": 2, "is_polar": false, "nearest_neighbours_Å": {"Si–Si": 2.36, "Si–Te": 2.53}, "neighbours": {"Si1": "4 Si (2 at 2.36 and 2 at 2.37 Å) [tetrahedron]", "Si2": "2 Si at 2.37 Å and 2 Te at 2.53 Å", "Te": "2 Si at 2.53 Å (99° apart)"}, "lowest_mixture_of_other_formulas": [{"formula": "SiTe2", "space_group": "P2_1/c", "share_of_atoms": 0.5, "formation_energy_eV_per_atom": -0.082, "structure_is_by_analogy": true}, {"formula": "Si", "share_of_atoms": 0.5}], "energy_above_that_mixture_meV_per_atom": 41}, "structure": {"cell": {"a": 3.975, "b": 20.417, "c": 3.83}, "sites": [["Si", "4c", 0, 0.0336, 0.25], ["Si", "4c", 0, 0.5973, 0.25], ["Te", "4c", 0, 0.322, 0.25]], "relaxed_in": "r²SCAN+rVV10", "before_relaxation": {"source": "a calculated one from the Alexandria database", "space_group": "Cmcm", "cell": {"a": 4.024, "b": 20.809, "c": 3.867}, "sites": [["Si", "4c", 0, 0.0329, 0.25], ["Si", "4c", 0, 0.5946, 0.25], ["Te", "4c", 0, 0.3257, 0.25]]}}, "notes_on_the_results": {"notes": ["The strongest bonds, judged by their lengths, form layers, and the shortest contact between those is Te–Te at 4.03 Å.", "The relaxed crystal is itself among the listed phases, one from Alexandria.", "No moments survive from a start with parallel spins.", "It has no gap, as the valence and conduction bands overlap, by at least 0.27 eV.", "With spin–orbit coupling it has no gap, as the valence and conduction bands overlap by at least 0.25 eV. Without it there is none, as they overlap by at least 0.27 eV. The two overlaps come from different k-points, so a change in them needn't all be the coupling's."]}, "run_times": {"relaxation_and_ground_state": ["The learned potential PET-MAD, first guess at the structure, which DFT may not use (6 atoms): 18 s on 4 vCPUs (AMD EPYC).", "r²SCAN+rVV10 single point, 3 runs (6 atoms): from 6 s (243 k-points, light settings) to 30 s (243 k-points, spin-polarised, light settings) on 4 vCPUs, summing to 50 s.", "r²SCAN+rVV10 relaxation, 2 runs (6 atoms): 17 s (240 k-points, 7 steps) and 24 s (640 k-points, 6 steps) on 16 vCPUs (AMD EPYC).", "r²SCAN+rVV10 single point with band energies, 2 runs (6 atoms, 280 k-points): 5 s (bands at 270 k-points) and 9 s (bands at 798 k-points) on 16 vCPUs (AMD EPYC).", "r²SCAN+rVV10 single point with band energies (6 atoms, 280 k-points, bands at 23 k-points): 10 s on 4 vCPUs (Intel Xeon).", "r²SCAN+rVV10 single point with density of states (6 atoms, 140 k-points, 1,120-point k-mesh for the density of states): 19 s on 16 vCPUs (Intel Xeon).", "r²SCAN+rVV10+SOC single point with density of states (6 atoms, 140 k-points, 1,120-point k-mesh for the density of states): 55 s on 16 vCPUs (Intel Xeon).", "r²SCAN+rVV10+SOC single point with band energies (6 atoms, 140 k-points, bands at 13 k-points): 10 s on 16 vCPUs (AMD EPYC).", "Together these used 42 vCPU-minutes."]}}